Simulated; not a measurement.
{"film": "ZrSi2", "face": "ZrSi₂(021)", "precursor": "ZrBr4", "co_reactants": ["SiH3CH3"], "about": "A calculated cycle of thermal atomic layer deposition (ALD), in growth on one face of the film itself, so it says nothing of nucleation on another material. Its values are calculated, and use a measurement only where they say so. The precursor and the process may never have been tried, and volatility wasn't calculated. * marks an adsorbed species, (g) a gas and (s) a solid. Formulas show which atoms are joined, and no multiple bonds.", "caveat": "In rev-vdW-DF2's tests of this slab with Cl, CO and an adatom, a finer k-mesh than the energies' moved an energy of adsorption by up to 0.02 eV (1.3%), a wider cell (where the site was the same) by 0.03 eV (2.3%), and more held layers by 0.10 eV (7.1%), where the percentages are of those energies' mean size. By rev-vdW-DF2's static energies this ending would take up more Si even at the film's Si-poor limit, so a lone fragment here binds to a face that would probably be partly covered.", "series": ["Thermal ALD on ZrSi₂(021) with SiH3CH3, in which the metal's precursor changes", "Thermal ALD on ZrSi₂(021) from ZrBr4, in which the co-reactant changes", "Thermal ALD from ZrBr4 and SiH3CH3, in which the film or its face changes"], "conditions": "ZrBr4 at 10 Pa for 2 s, then SiH3CH3 at 100 Pa for 10 s, each followed by 5 s in vacuum.", "method": {"slab": "The slab was cut from the crystal at rev-vdW-DF2's lattice (a = 3.698, b = 14.789, c = 3.674 Å), and is 8.9 Å thick, with its lowest 56% of atoms held and Si outermost. In rev-vdW-DF2 it had the lowest surface energy, by only 2.8%, of 36 endings of 9 low-index faces that aren't polar, each in its smallest cell, at chemical potentials midway between those of the film's equilibria with its two neighbouring solids.", "dft": "Plane-wave PAW DFT in our DFT code. Each adsorbed fragment and each step was calculated alone on a slab about 11 to 14 Å wide. Learned potentials proposed poses and paths, and rev-vdW-DF2 gave the structures and the adsorbates' harmonic vibrations. r²SCAN+rVV10, optB88-vdW and RPBE are single points on those. optB88-vdW is close kin to rev-vdW-DF2, so their agreement shows little. RPBE has no dispersion, and can leave a molecule unbound on those structures, which acts as a false barrier to its landing, so its kinetics means little for bulky precursors.", "network": "The steps were listed by rule: the loss of each ligand, the scissions of small fragments, chosen transfers of H and of ligands, and the ways to volatile products. A step outside that list may be faster. A metal complex or silane that any of our cycles doses is taken only in the pose in which it lands, even where a step makes it on the face. Some have a form that is lower by 0.2 to about 2 eV, so such a step can be far too slow. No step here joins C* to C2*, which can matter. ", "rates": "Harmonic transition-state theory, on the adsorbates' own modes less a saddle's lowest, with those under 50 cm⁻¹ raised to that, and ideal gases with their full entropy. There's no tunnelling, and equivalent paths count once. Diffusion and a molecule's landing in its adsorbed state are assumed to have no barrier. An atom joins or leaves a solid, with no barrier, as a bare adatom. On a flat face a lone one usually lies well above the solid, so the last ligand may leave more easily at a real step or island. A metal atom can also do so with one of the face's O, as at a kink, and in a further run with one halogen. Either can give etching, which may or may not be real. Where DFT's layers of a compound film's own elements, or of Al or Zn, gather into islands, atoms also pass straight between those and the solids, which can speed etching as well as growth, though a step's values are a lone adatom's. Other atoms first have to leave theirs.", "simulation": "Our own mean-field rate equations, with 15 sites a nm² and nothing fitted to measurements, ran from the clean face for up to 100 cycles. Residues can go on building up for thousands, so even a growth that isn't marked as still changing may later fall, or stop. By-products never return, one with a metal, Si or B but no C or H leaves no faster than its vapour pressure in that functional allows (where it isn't also a reactant, and the calculated solids and 100 Pa of O2 can make it up; RPBE's is often many powers of ten above the others', and can give false etching), and the face keeps its structure. In a cycle, residues stay on top and block the face, and a solid that their chemical potentials favour is only noted. The precursor was also run by itself, on the steps that all its cycles on this face share, and once more with its metal's carbides, nitrides, oxides and phosphides free to grow and one atomic layer of the film within reach. Any carbon of its own can also become graphite, with no barrier, in a third such run, and in no other. In those three its own O, and its N except on a nitride, are crowded as its other fragments are. No other solid has a surface of its own, so the model can miss the growth of an oxide that ends a real window. The cycles ended sooner only where they repeated exactly, or were very slow to integrate. Any others are marked as still changing if their deposit varied by over 5% plus 0.005 atoms a nm² in the last 30, unless they swing. A swing's mean can depend on the time steps. The metal and each calculated compound of the film's two elements can grow, with no barrier to nucleation or to mixing, though a bare metal atom reaches a compound only through its pure solid, and one atomic layer of the earlier film can react in each cycle, or in the whole of a reactant's run by itself. Many windows rest on that depth. Si or B that nothing takes up stays adsorbed, so its dose limits itself by assumption. Bare foreign adatoms that are under 1e-20 a site name no solid, unless the face also holds islands of them, or bare carbon chains.", "crowding": "A fragment's binding weakens as in DFT's layers of it, or of one with the same two or more atoms other than H, and steeply beyond the densest, which a small cell can make too sharp for a large ligand. Any other, and NH3, is raised by the layer's spreading pressure times its van der Waals footprint, and if it's volatile by at most its binding. Any attraction in DFT's layers is left out, unless single atoms gather into islands. A gas with a calculated vapour pressure counts as volatile above 1e-4 Pa, a sharp switch that can itself start or stop the growth. Only this cycle's own layers lend their curves, so another cycle on this face may crowd the same fragment differently. A molecule that may lie on top of the layer takes almost no room, so one that evaporates slowly can pile up past a layer. A metal complex's saddle is raised as its reactants are, and any other by the mean of its two sides. There are no hydrogen bonds between unlike species, so NH3 and H2O are hindered too much. In 5678 of our rev-vdW-DF2 calculations of a fragment or a saddle in a layer of another, made after this rule was chosen, the mean rise was 0.52 eV, and 0.80 eV by this rule, whose mean error was 0.50 eV (77% of the rises' mean size). 40% of those layers were of O, CO, Cl or F, and 75% on pure metals. A full layer can jam, since a step's products need their whole size in it, which can give a false lack of growth. Growth can be very sensitive to those sizes: making one residue 7% smaller cut one cycle's a hundredfold, and giving fragments that differ only in H their own sizes, in place of one, moved some onsets by over 200 K, in several functionals alike. The model also assumes that H crowds only H, that bare metal atoms crowd only each other, that a co-reactant's own O, N, halogen, Si, B, Al or Zn species crowd only each other (but for O beside a halide or oxide precursor), and that all the rest crowd each other. In DFT's layers those groups do crowd each other. The assumption stands in for a real layer's defects and for reactions on top of it, so the groups' amounts can add up to more than a real face holds. One further run has a single group."}, "checks_against_measurements": ["This model missed our pass mark against published processes (70% of each outcome right, and temperatures within 50 K, better than guessing their median and 75% in order). So did an earlier version, whose cases guided its changes. It ran at its own doses, on flat faces, and is fitted to no case, but wasn't built blind to any. Growth counted, self-limited or not, at any temperature that the paper tried, unless one foreign solid stayed favoured. The figures are rev-vdW-DF2's. Its new cases are too few for a pass. Of 6 processes that grew the metal, it grew it in 3, but all of those are just old cases with one more dose. In 6 that grew an oxide or a nitride, it grew no metal, but nothing else either. For 7 precursors, its temperatures of decomposition were a mean 219 K from the published ones (42% of the absolute temperature; +162 K with its sign), or 120 K (23%; +40 K) if their carbon can become graphite, against 85 K for guessing their median. Many of the published ones are only upper bounds, and one is disputed. On the old cases, which are no test of the changes, it grew the metal in 19 of the 24 that did (RPBE in 4, and rev-vdW-DF2 in 2 if every adsorbate crowds every other), and wrongly in 3 of the 11 that didn't. It was off by 78 K (16%; +58 K) in 18 lowest reported temperatures of growth, against 47 K for guessing, and by 267 K (50%; +255 K) in 8 of decomposition, or 126 K (24%; +37 K) with graphite, against 86 K. Temperatures outside 50 to 650 °C count as those ends, and without graphite 9 of the 15 precursors didn't decompose below 650 °C. Most of the processes that grew the metal burn the ligands of Ru, Rh or Ir, and none confirms the model's growth from a chloride, or of a silicide or an aluminide.", "The model also missed our pass mark on published processes for Co, Cu, Ni, Pt, W and four nitrides, with no silicide or aluminide among them. They were listed beforehand, but the model was then changed after runs on closely related cycles, and a few weren't calculated. In rev-vdW-DF2 it grew the metal in 13 of 15 that did (7 if every adsorbate crowds every other, and 4 in RPBE), though two of those were only a Cu precursor's own decomposition. The count stayed at 13 until more of nitrogen's steps were added, which made it 14, but that came after these results had been seen, so the gain is no test. It grew the metal in just 2 of 12 more that had been set aside as poorer tests. It grew a conducting nitride in 2 of 10 that did, and only from 450 °C. Of 28 that gave an oxide, another nitride or nothing, it wrongly grew the conductor in 11 (4 with that crowding), and nothing in 14. With O₂ or O₃ as the only co-reactant, all 12 processes of Co, Cu, Ni and W really gave oxides, but it gave the metal in 7. It was off by a mean 122 K (23% of the absolute temperature; +89 K with its sign) in 11 lowest reported temperatures of growth, most of all on the nitrides, against 79 K for guessing their median. In 11 temperatures of decomposition, many only bounds and none on Cu or Ni, it was off by 264 K (51%; +264 K), or 135 K (26%; +84 K) with graphite, against 66 K. Those figures count as 650 °C the 2 that didn't grow below that, and the 7 that didn't decompose (1 with graphite).", "Against the tabulated enthalpies of 26 whole reactions of 12 precursors (halides, carbonyls and RuO₄), for each molecule of precursor, the mean absolute error was 1.57 eV (47% of the mean size) in rev-vdW-DF2, 1.59 (47%) in r²SCAN+rVV10, 1.94 (57%) in optB88-vdW and 1.76 (52%) in RPBE. Every one was too far uphill in every method, so the methods' spread doesn't show this error. VASP repeated three of them in all but RPBE, and was a further 0.05 to 0.36 eV uphill (2% to 13% of the error). In rev-vdW-DF2, 93 differences between them of over 0.3 eV (5.1 on average) were 15% off, and 95% had the right sign. So rev-vdW-DF2 missed our pass mark (0.5 eV and 15%). For 3 that burn two precursors' ligands, the mean absolute error was 5.53 eV (8.9% of the mean size) in rev-vdW-DF2, 4.46 (7.1%) in r²SCAN+rVV10, 5.67 (9.1%) in optB88-vdW and 4.88 (7.8%) in RPBE. So rev-vdW-DF2 missed our pass mark (the same).", "Against 15 barriers of small molecules on Ru, Rh, Ir and NiAl, derived from measurements (three are those of functionals that match molecular beams, one of them RPBE), the mean absolute error was 0.41 eV (46% of the mean size) in rev-vdW-DF2, 0.50 (55%) in r²SCAN+rVV10, 0.35 (39%) in optB88-vdW and 0.16 (18%) in RPBE. On average rev-vdW-DF2 put the 7 from the gas 0.56 eV (77%) too low, the 5 splittings on the surface 0.29 eV (31%) too low and the 3 recombinations 0.28 eV (22%) too high. In rev-vdW-DF2, 29 differences between them of over 0.2 eV (0.87 on average) were 58% off, and 86% had the right sign. So rev-vdW-DF2 missed our pass mark (0.2 eV and 25%, with differences under 50% off and 85% right in sign). RPBE met it. Trends between faces are barely tested. No measured case had a halogen, a precursor or a large ligand, or was on Mo or a silicide.", "Against 9 binding energies of H, O and small molecules on Ru, Rh and Ir, derived from measurements, the mean absolute error was 0.33 eV (29% of the mean size) in rev-vdW-DF2, 0.49 (43%) in r²SCAN+rVV10, 0.33 (29%) in optB88-vdW and 0.29 (25%) in RPBE. In rev-vdW-DF2, all of them were too strong. RPBE's error is mostly that of NH₃ and two alkanes, which it binds too weakly or not at all. In rev-vdW-DF2, 7 differences between them of over 0.2 eV (0.61 on average) were 25% off, and 100% had the right sign. So rev-vdW-DF2 missed our pass mark (0.2 eV and 25%, with differences under 50% off and 85% right in sign). Trends between faces are barely tested. No measured case had a halogen, a precursor or a large ligand, or was on Mo or a compound."], "this_network": {"fragments": 48, "steps": {"with a saddle": 67, "with no saddle on their lowest proposed path": 1, "with an estimated top": 5, "dropped, since a fragment of theirs falls apart by itself": 1}, "layers": 11}, "how_steps_are_given": "Each functional's list is the reaction energy and the barrier (electronic, in eV), and log10 of the rate constant per second at 200, 300 and 400 °C. All are for the bare face, and count from reactants that lie apart, so crowding changes them. A rate is the constant times each reactant's coverage, and a landing's is for one site at its dose's pressure. The bonds and the prefactor are rev-vdW-DF2's, and the prefactor goes with the electronic barrier at 300 °C. The lists of fastest steps rank only scissions, chosen transfers and desorption, and not additions or most other reverse steps, which may be faster.", "cycle": {"simulation": "rev-vdW-DF2's at 475 °C", "outcome": "self-limited growth, with solid C favoured", "its last cycle's balance for each Zr atom, to two figures, without traces but with side reactions, which an endless supply of gas can make huge": "ZrBr4(g) + 4 SiH3CH3(g) → ZrSi2(s) + 2 SiBr2(g) + 2 C2H2(g) + 10 H2(g)", "route": "One closed route along that cycle's net flows, for one unit of ZrSi2. Others run beside it, so its net reaction needn't be the balance.", "net": {"reaction": "ZrBr4(g) + 4 SiH3CH3(g) → ZrSi2(s) + 2 SiBr2(g) + 2 C2H2(g) + 10 H2(g)", "electronic energy, and free energy at 200, 300 and 400 °C with each gas at 1 bar, in eV": {"rev-vdW-DF2": [10.69, 4.46, 3.4, 2.32], "r²SCAN+rVV10": [12.39, 6.16, 5.1, 4.01], "optB88-vdW": [11.05, 4.82, 3.76, 2.67], "RPBE": [11.15, 4.92, 3.86, 2.77]}, "agreement": "The functionals agree on the sign at 300 °C, where they differ by up to 1.70 eV, or 42% of its mean size."}, "doses": [{"dose": "ZrBr4", "sum": "ZrBr4(g) + 4 Si* → ZrSi2(s) + 2 SiBr2(g)", "steps": [{"step": "ZrBr4(g) → ZrBr4*", "rev-vdW-DF2": [-1.75, 0.0, 3.6, 3.6, 3.5], "r²SCAN+rVV10": [-1.73, 0.0, 3.6, 3.6, 3.5], "optB88-vdW": [-1.71, 0.0, 3.6, 3.6, 3.5], "RPBE": [-0.05, 0.0, -1.3, -1.1, -1.0]}, {"step": "ZrBr4* + Si* → ZrBr3* + SiBr*", "rev-vdW-DF2": [-0.41, 0.31, 9.3, 9.9, 10.3], "r²SCAN+rVV10": [-0.46, 0.35, 8.9, 9.6, 10.0], "optB88-vdW": [-0.28, 0.31, 9.2, 9.8, 10.2], "RPBE": [-0.54, 0.47, 7.6, 8.4, 9.1], "bonds_at_the_saddle": "Zr–Br 3.19 Å, Br–Si 3.28 Å", "log10_prefactor": 12.6}, {"step": "ZrBr3* → ZrBr2* + Br*", "rev-vdW-DF2": [-0.07, 0.67, 5.6, 6.9, 7.8], "r²SCAN+rVV10": [-0.16, 0.77, 4.6, 6.0, 7.0], "optB88-vdW": [-0.05, 0.69, 5.4, 6.7, 7.6], "RPBE": [-0.26, 0.67, 5.6, 6.8, 7.7], "bonds_at_the_saddle": "Zr–Br 3.55 Å", "log10_prefactor": 12.8}, {"step": "ZrBr2* → ZrBr* + Br*", "rev-vdW-DF2": [0.05, 0.73, 4.9, 6.2, 7.2], "r²SCAN+rVV10": [0.0, 0.84, 3.7, 5.2, 6.3], "optB88-vdW": [0.07, 0.74, 4.8, 6.1, 7.1], "RPBE": [0.0, 0.77, 4.5, 5.9, 6.9], "bonds_at_the_saddle": "Zr–Br 3.17 Å", "log10_prefactor": 12.6}, {"step": "ZrBr* → Zr* + Br*", "rev-vdW-DF2": [0.58, 1.1, 0.6, 2.6, 4.1], "r²SCAN+rVV10": [0.59, 1.26, -1.1, 1.2, 2.9], "optB88-vdW": [0.66, 1.17, -0.1, 2.1, 3.6], "RPBE": [0.82, 1.42, -2.8, -0.1, 1.7], "bonds_at_the_saddle": "Zr–Br 3.37 Å", "log10_prefactor": 12.3}, {"step": "Br* + Si* → SiBr*", "rev-vdW-DF2": [0.46, 0.94, 2.5, 4.3, 5.5], "r²SCAN+rVV10": [0.5, 1.15, 0.4, 2.5, 4.0], "optB88-vdW": [0.5, 0.94, 2.6, 4.3, 5.6], "RPBE": [0.21, 0.98, 2.2, 4.0, 5.3], "bonds_at_the_saddle": "Si–Br 2.69 Å", "log10_prefactor": 12.6}, {"step": "SiBr* + Br* → SiBr2*", "times": "2", "rev-vdW-DF2": [0.97, 1.12, 0.7, 2.8, 4.2], "r²SCAN+rVV10": [1.02, 1.28, -1.0, 1.3, 3.0], "optB88-vdW": [0.88, 1.06, 1.2, 3.2, 4.6], "RPBE": [0.91, 1.12, 0.6, 2.7, 4.2], "bonds_at_the_saddle": "Si–Br 2.55 Å", "log10_prefactor": 12.6}, {"step": "SiBr2* → SiBr2(g)", "times": "2", "rev-vdW-DF2": [2.38, 2.38, -7.5, -3.2, -0.3], "r²SCAN+rVV10": [2.77, 2.77, -11.6, -6.6, -3.2], "optB88-vdW": [2.33, 2.33, -6.9, -2.8, 0.1], "RPBE": [1.65, 1.65, 0.3, 3.2, 5.2], "log10_prefactor": 17.7}, {"step": "Zr* → Zr(s)", "reaction_energy_eV": {"rev-vdW-DF2": 0.42, "r²SCAN+rVV10": 0.54, "optB88-vdW": 0.37, "RPBE": 0.44}}, {"step": "1/2 Zr(s) + Si* → 1/2 ZrSi2(s)", "times": "2", "reaction_energy_eV": {"rev-vdW-DF2": -0.78, "r²SCAN+rVV10": -0.8, "optB88-vdW": -0.73, "RPBE": -0.72}}]}, {"dose": "SiH3CH3", "sum": "4 SiH3CH3(g) → 2 C2H2(g) + 10 H2(g) + 4 Si*", "steps": [{"step": "SiH3CH3(g) → SiH3CH3*", "times": "4", "rev-vdW-DF2": [-0.47, 0.0, 5.1, 5.0, 5.0], "r²SCAN+rVV10": [-0.47, 0.0, 5.1, 5.0, 5.0], "optB88-vdW": [-0.5, 0.0, 5.1, 5.0, 5.0], "RPBE": [0.13, 0.13, 0.7, 1.1, 1.5]}, {"step": "SiH3CH3* → SiH2CH3* + H*", "times": "4", "note": "Its top is the highest of several saddles.", "rev-vdW-DF2": [-1.34, 0.22, 10.1, 10.5, 10.8], "r²SCAN+rVV10": [-1.53, 0.24, 10.0, 10.4, 10.6], "optB88-vdW": [-1.25, 0.27, 9.6, 10.1, 10.4], "RPBE": [-1.2, 0.31, 9.2, 9.7, 10.1], "bonds_at_the_saddle": "Si–H 1.53 Å", "log10_prefactor": 12.5}, {"step": "SiH2CH3* → SiHCH3* + H*", "times": "4", "rev-vdW-DF2": [-0.29, 0.46, 8.9, 9.7, 10.2], "r²SCAN+rVV10": [-0.39, 0.48, 8.8, 9.5, 10.1], "optB88-vdW": [-0.19, 0.57, 7.8, 8.7, 9.4], "RPBE": [-0.26, 0.52, 8.4, 9.2, 9.8], "bonds_at_the_saddle": "Si–H 2.18 Å", "log10_prefactor": 13.7}, {"step": "SiHCH3* → SiCH3* + H*", "times": "4", "rev-vdW-DF2": [-0.42, 0.28, 10.9, 11.4, 11.7], "r²SCAN+rVV10": [-0.46, 0.29, 10.8, 11.3, 11.6], "optB88-vdW": [-0.36, 0.31, 10.6, 11.1, 11.4], "RPBE": [-0.46, 0.27, 11.0, 11.4, 11.7], "bonds_at_the_saddle": "Si–H 2.07 Å", "log10_prefactor": 13.8}, {"step": "SiCH3* → CH3* + Si*", "times": "4", "rev-vdW-DF2": [-0.2, 1.68, -5.3, -2.2, -0.1], "r²SCAN+rVV10": [-0.25, 1.84, -7.1, -3.7, -1.3], "optB88-vdW": [-0.23, 1.65, -5.0, -2.0, 0.1], "RPBE": [0.02, 1.85, -7.2, -3.8, -1.4], "bonds_at_the_saddle": "C–Si 2.29 Å", "log10_prefactor": 12.5}, {"step": "CH3* → CH2* + H*", "times": "4", "rev-vdW-DF2": [0.31, 1.05, 3.0, 4.7, 5.9], "r²SCAN+rVV10": [0.3, 1.15, 2.0, 3.9, 5.2], "optB88-vdW": [0.3, 1.08, 2.7, 4.5, 5.7], "RPBE": [0.39, 1.14, 2.1, 4.0, 5.3], "bonds_at_the_saddle": "C–H 1.79 Å", "log10_prefactor": 14.0}, {"step": "CH2* → CH* + H*", "times": "4", "rev-vdW-DF2": [-0.38, 0.76, 6.0, 7.2, 8.0], "r²SCAN+rVV10": [-0.44, 0.88, 4.7, 6.1, 7.1], "optB88-vdW": [-0.32, 0.83, 5.2, 6.6, 7.5], "RPBE": [-0.29, 0.88, 4.7, 6.1, 7.1], "bonds_at_the_saddle": "C–H 1.63 Å", "log10_prefactor": 13.9}, {"step": "CH* → C* + H*", "times": "2", "rev-vdW-DF2": [0.1, 1.62, -3.0, -0.1, 1.9], "r²SCAN+rVV10": [0.07, 1.73, -4.1, -1.1, 1.0], "optB88-vdW": [0.06, 1.6, -2.8, 0.0, 2.0], "RPBE": [0.19, 1.65, -3.4, -0.5, 1.6], "bonds_at_the_saddle": "C–H 1.68 Å", "log10_prefactor": 14.1}, {"step": "CH* + C* → CHC*", "times": "2", "rev-vdW-DF2": [0.7, 1.85, -6.5, -3.1, -0.7], "r²SCAN+rVV10": [0.84, 2.13, -9.5, -5.6, -2.8], "optB88-vdW": [0.69, 1.83, -6.3, -2.9, -0.5], "RPBE": [0.7, 1.91, -7.1, -3.6, -1.1], "bonds_at_the_saddle": "C–C 2.25 Å", "log10_prefactor": 13.2}, {"step": "CHC* + H* → C2H2*", "times": "2", "rev-vdW-DF2": [-0.2, 0.66, 6.2, 7.4, 8.2], "r²SCAN+rVV10": [-0.22, 0.8, 4.8, 6.2, 7.2], "optB88-vdW": [-0.19, 0.73, 5.4, 6.7, 7.7], "RPBE": [-0.35, 0.64, 6.4, 7.5, 8.3], "bonds_at_the_saddle": "C–H 1.53 Å", "log10_prefactor": 13.2}, {"step": "C2H2* → C2H2(g)", "times": "2", "rev-vdW-DF2": [2.54, 2.54, -9.1, -4.5, -1.3], "r²SCAN+rVV10": [2.76, 2.76, -11.5, -6.5, -3.0], "optB88-vdW": [2.46, 2.46, -8.3, -3.9, -0.8], "RPBE": [1.9, 1.9, -2.3, 1.1, 3.5], "log10_prefactor": 17.8}, {"step": "2 H* → H2*", "times": "10", "rev-vdW-DF2": [0.97, 1.3, 0.1, 2.5, 4.1], "r²SCAN+rVV10": [1.15, 1.46, -1.6, 1.0, 2.9], "optB88-vdW": [0.96, 1.33, -0.2, 2.1, 3.8], "RPBE": [0.93, 1.29, 0.2, 2.5, 4.1], "bonds_at_the_saddle": "H–H 1.20 Å", "log10_prefactor": 13.8}, {"step": "H2* → H2(g)", "times": "10", "rev-vdW-DF2": [0.14, 0.14, 13.0, 13.1, 13.1], "r²SCAN+rVV10": [0.17, 0.17, 13.0, 13.1, 13.1], "optB88-vdW": [0.11, 0.11, 13.0, 13.1, 13.1], "RPBE": [-0.06, 0.0, 13.0, 13.1, 13.1], "log10_prefactor": 14.3}]}]}, "competing_reactions": {"fastest_steps_of_each_reactant_and_ligand": {"ZrBr4*": [{"step": "ZrBr4* + Si* → ZrBr3* + SiBr*", "values": "as above"}, {"step": "ZrBr4* → ZrBr3* + Br*", "rev-vdW-DF2": [-0.87, 0.31, 9.3, 9.9, 10.3], "r²SCAN+rVV10": [-0.97, 0.23, 10.1, 10.5, 10.8], "optB88-vdW": [-0.78, 0.29, 9.5, 10.0, 10.4], "RPBE": [-0.75, 0.18, 10.7, 11.0, 11.2], "bonds_at_the_saddle": "Zr–Br 3.45 Å", "log10_prefactor": 12.6}, {"step": "ZrBr4* → ZrBr4(g)", "rev-vdW-DF2": [1.75, 1.75, -0.2, 2.9, 5.0], "r²SCAN+rVV10": [1.73, 1.73, 0.0, 3.0, 5.1], "optB88-vdW": [1.71, 1.71, 0.2, 3.2, 5.3], "RPBE": [0.05, 0.05, 13.0, 13.1, 13.1], "log10_prefactor": 18.2}], "SiH3CH3*": [{"step": "SiH3CH3* → SiH3CH3(g)", "rev-vdW-DF2": [0.47, 0.47, 11.1, 11.7, 12.2], "r²SCAN+rVV10": [0.47, 0.47, 11.0, 11.7, 12.2], "optB88-vdW": [0.5, 0.5, 10.7, 11.5, 12.0], "RPBE": [-0.13, 0.0, 13.0, 13.1, 13.1], "log10_prefactor": 15.9}, {"step": "SiH3CH3* → SiH2CH3* + H*", "values": "as above"}, {"step": "SiH3CH3* → SiH3* + CH3*", "rev-vdW-DF2": [-1.28, 1.01, 1.0, 2.8, 4.1], "r²SCAN+rVV10": [-1.48, 1.05, 0.6, 2.5, 3.8], "optB88-vdW": [-1.18, 1.11, -0.1, 1.9, 3.3], "RPBE": [-1.02, 1.09, 0.1, 2.1, 3.5], "bonds_at_the_saddle": "C–Si 2.24 Å", "log10_prefactor": 11.7}]}, "the_precursor_alone": {"about": "One dose and purge of the precursor on the clean face at 400 °C, in rev-vdW-DF2's simulation.", "gases_given_off_less_taken_up_per_nm2": {"ZrBr4(g)": -0.76}, "left_on_each_nm2": {"Si*": 4.2, "Br*": 3.0}, "one_of_its_routes": "ZrSi2(s) + ZrBr4(g) → 2 ZrSi(s) + 4 Br*", "steps": [{"step": "ZrBr4(g) → ZrBr4*", "values": "as above"}, {"step": "ZrBr4* → ZrBr3* + Br*", "values": "as above"}, {"step": "ZrBr3* → ZrBr2* + Br*", "values": "as above"}, {"step": "ZrBr2* → ZrBr* + Br*", "values": "as above"}, {"step": "ZrBr* → Zr* + Br*", "values": "as above"}, {"step": "Zr* → Zr(s)", "values": "as above"}, {"step": "ZrSi2(s) → ZrSi(s) + Si*", "times": "2", "reaction_energy_eV": {"rev-vdW-DF2": -0.1, "r²SCAN+rVV10": -0.19, "optB88-vdW": -0.13, "RPBE": -0.17}}, {"step": "1/2 Zr(s) + Si* → 1/2 ZrSi2(s)", "times": "2", "values": "as above"}]}, "by_thermodynamics": {"about": "Each reactant's most favourable overall reaction by itself or with the film, whatever its rate, among the calculated solids and this network's gases, by rev-vdW-DF2's free energy at 300 °C.", "ZrBr4": "none", "SiH3CH3": {"reaction": "SiH3CH3(g) → SiC(s) + 3 H2(g)", "electronic energy, and free energy at 200, 300 and 400 °C with each gas at 1 bar, in eV": {"rev-vdW-DF2": [-0.01, -1.2, -1.38, -1.57], "r²SCAN+rVV10": [0.08, -1.11, -1.29, -1.48], "optB88-vdW": [0.03, -1.17, -1.35, -1.53], "RPBE": [0.6, -0.59, -0.77, -0.96]}, "agreement": "The functionals agree on the sign at 300 °C, where they differ by up to 0.61 eV, or 51% of its mean size."}}, "decomposition_in_the_gas": {"method": "Single points in Gaussian bases in our DFT code, on PBE0-D3(BJ) structures, for the single steps that a search with the learned potential OrbMol-v2 found likeliest. Saddles have transition-state theory's rates, and bonds that break without one a ceiling, from rejoining at every collision. The rates are for 10 Pa of the vapour in 100 Pa of N2, and are forward ones alone, so less is lost where the products rejoin. Surfaces, chains and routes of several steps aren't counted, and can be far faster. Against 5 measured rates of silanes' and aluminium alkyls' eliminations at high pressure, the rates were off by a mean factor of 18.1 in ωB97M-V, 19.8 in PBE0-D3(BJ) and 86.0 in r²SCAN-D4. As free-energy barriers, in ωB97M-V, 8 differences between them of over 0.2 eV (0.68 on average) were 29% off, and 100% had the right sign. So ωB97M-V missed our pass mark (tenfold, with differences under 50% off and 85% right in sign). No transition metal's rate was checked, nor the slowing at low pressure. These rates aren't in the simulation.", "ZrBr4": {"fastest_at_400_°C": "ZrBr4 → ZrBr3 + Br", "log10 of a ceiling on the calculated channels' forward rate per second at 200, 300 and 400 °C": {"ωB97M-V": [-26.1, -18.9, -14.0], "PBE0-D3(BJ)": [-27.4, -20.0, -14.9], "r²SCAN-D4": [-28.3, -20.7, -15.5], "ωB97M(2)": [-27.6, -20.1, -15.0], "CCSD(T)": [-27.6, -20.1, -15.0]}}, "SiH3CH3": {"fastest_at_400_°C": "SiH3CH3 → SiHCH3 + H2", "doubts": ["This molecule is one of the check's. At 915 °C and high pressure, ωB97M-V's rate for single molecules is 1.8 times too slow."], "log10 of the calculated channels' forward rate per second at 200, 300 and 400 °C": {"ωB97M-V": [-14.1, -9.2, -5.7], "PBE0-D3(BJ)": [-12.9, -8.2, -4.9], "r²SCAN-D4": [-12.6, -7.9, -4.7], "ωB97M(2)": [-15.1, -10.0, -6.4], "CCSD(T)": [-14.6, -9.5, -6.0]}}}}, "simulated_growth": {"about": "Simulated every 25 °C. Growth is the metal's atoms a nm² in the last cycle, and counts from 0.15. It's unlimited, as in chemical vapour deposition, if it's over 30 or if a dose of the precursor by itself still deposits over a quarter as much after 200 to 1,900 s of it, on the shared steps, which lack any traps or routes that this cycle's add. That deposit may then still be changing, by tenfold or more. What one reactant deposits otherwise is named at about that share, and etching is a net loss of the metal. Such rates assume an endless supply of gas. Self-limited growth needn't be saturated, since the cycle may clear the residues that stop a reactant by itself. A window is where growth is self-limited, the metal's share of the deposit is within 9 at.% of the film's, the precursor doesn't go on depositing with its residues, and no foreign solid is named. One is named only if it's favoured at the end of every dose (in unlimited growth, of the precursor's), among the elements and the incomplete set of compounds, nearly all binary, that were calculated. The face also has to hold over one atom a nm² of each of its foreign elements, even if only in whole ligands, so a solid may be favoured within a window too. Of several, the one that gains most for each of its atoms is named, though another may be more stable. All four functionals put every checked deposition from a halide, a carbonyl or RuO4 too far uphill, by about half of its enthalpy's mean size, so a lack of growth, or etching, may be false even where they agree.", "rev-vdW-DF2": {"outcomes": {"50 °C": "no growth of ZrSi2", "75 to 175 °C": "no growth of ZrSi2, with solid SiC favoured", "200 to 275 °C": "no growth of ZrSi2, with solid C favoured", "300 °C": "no growth of ZrSi2, with solid SiC favoured", "325 to 450 °C": "no growth of ZrSi2, with solid C favoured", "475 to 650 °C": "self-limited growth, with solid C favoured"}, "°C": [100, 150, 200, 250, 300, 350, 400], "Zr in a cycle": [0, 0, 0, 0, 0, 0, 0.018], "Si in a cycle": [0, 0, 0, 0.0089, 0.0067, 0, 0.035], "Zr from the precursor alone": [0, 0, 0.028, 0, 0, 0, 0], "still_changing_in_the_last_cycle": "325 °C", "at_400_°C_where_the_cycles_give_no_growth": {"left_on_each_nm2": {"Si*": 11, "C2*": 6.5, "SiCH3*": 2.1, "C*": 0.11}, "most_limiting_step": "C2H2* → C2H2(g), in the dose and purge of SiH3CH3. Its barrier on the bare face is 2.54 eV. Made ten times faster both ways, it raises the growth a few cycles later from 0.018 to 0.05, the most of 16 tried that pile up no residue. Over the last 20 of 200 more cycles the mean growth is 0.049 with that haste, and 0.019 without."}}, "r²SCAN+rVV10": {"outcomes": {"50 to 100 °C": "no growth of ZrSi2", "125 to 250 °C": "no growth of ZrSi2, with solid SiC favoured", "275 to 300 °C": "no growth of ZrSi2, with solid C favoured", "325 to 375 °C": "no growth of ZrSi2, with solid SiC favoured", "400 to 575 °C": "no growth of ZrSi2, with solid C favoured", "600 to 650 °C": "self-limited growth, with solid C favoured"}, "°C": [100, 150, 200, 250, 300, 350, 400], "Zr in a cycle": [0, 0, 0, 0, 0, 0, 0], "Si in a cycle": [0, 0, 0, 0, 0.0054, 0, 0], "Zr from the precursor alone": [0, 0, 0, 0.023, 0, 0, 0], "still_changing_in_the_last_cycle": "400 °C", "at_400_°C_where_the_cycles_give_no_growth": {"left_on_each_nm2": {"C2*": 6.3, "Si*": 4.9, "SiCH3*": 4.6, "C*": 0.5}, "most_limiting_step": "C2H2* → C2H2(g), in the dose and purge of SiH3CH3. Its barrier on the bare face is 2.76 eV. Made ten times faster both ways, it raises the growth a few cycles later from 1.6e-05 to 0.00016, the most of 17 tried that pile up no residue. Over the last 20 of 200 more cycles the mean growth is 0.0002 with that haste, and 9.8e-06 without."}}, "optB88-vdW": {"outcomes": {"50 °C": "no growth of ZrSi2", "75 to 175 °C": "no growth of ZrSi2, with solid SiC favoured", "200 to 225 °C": "no growth of ZrSi2, with solid C favoured", "250 to 300 °C": "no growth of ZrSi2, with solid SiC favoured", "325 to 450 °C": "no growth of ZrSi2, with solid C favoured", "475 to 625 °C": "self-limited growth, with solid C favoured", "650 °C": "self-limited growth, with solid C favoured; a dose converts or removes nearly all of the main solid within reach, so the amounts may depend on that assumed depth"}, "°C": [100, 150, 200, 250, 300, 350, 400], "Zr in a cycle": [0, 0, 0, 0, 0, 0, 0.023], "Si in a cycle": [0, 0, 0, 0, 0.0081, 0, 0.046], "Zr from the precursor alone": [0, 0, 0.017, 0.017, 0, 0, 0], "still_changing_in_the_last_cycle": "250 and 325 °C", "at_400_°C_where_the_cycles_give_no_growth": {"left_on_each_nm2": {"Si*": 14, "C2*": 6.5, "SiCH3*": 1.1, "C*": 0.15}, "most_limiting_step": "C2H2* → C2H2(g), in the dose and purge of SiH3CH3. Its barrier on the bare face is 2.46 eV. Made ten times faster both ways, it raises the growth a few cycles later from 0.023 to 0.055, the most of 14 tried that pile up no residue. Over the last 20 of 200 more cycles the mean growth is 0.056 with that haste, and 0.024 without."}}, "RPBE": {"outcomes": {"50 to 250 °C": "no growth of ZrSi2", "275 to 300 °C": "no growth of ZrSi2, with solid SiC favoured", "325 to 550 °C": "no growth of ZrSi2, with solid C favoured", "575 to 650 °C": "no growth of ZrSi2, with solid SiC favoured"}, "°C": [100, 150, 200, 250, 300, 350, 400], "Zr in a cycle": [0, 0, 0, 0, 0, 0, 0.013], "Si in a cycle": [0, 0, 0, 0.0072, 0.017, 0.03, 0.026], "Zr from the precursor alone": [0, 0, 0, 0, 0, 0, 0], "still_changing_in_the_last_cycle": "375 °C", "at_400_°C_where_the_cycles_give_no_growth": {"left_on_each_nm2": {"Si*": 6.0, "C*": 1.3, "SiCH3*": 0.62}, "most_limiting_step": "ZrBr4* → ZrBr3* + Br*, in the dose and purge of ZrBr4. Its barrier on the bare face is 0.18 eV. Made ten times faster both ways, it raises the growth a few cycles later from 0.013 to 0.02, the most of 13 tried that pile up no residue. Over the last 20 of 200 more cycles the mean growth is 0.02 with that haste, and 0.013 without."}}, "rev-vdW-DF2, if every adsorbate crowds every other": {"50 to 100 °C": "no growth of ZrSi2", "125 to 225 °C": "no growth of ZrSi2, with solid SiC favoured", "250 to 425 °C": "no growth of ZrSi2, with solid C favoured", "450 to 475 °C": "self-limited growth, with solid C favoured", "500 to 650 °C": "self-limited growth"}, "rev-vdW-DF2, if a metal atom can join or leave the film with one halogen, as at a kink": {"50 °C": "no growth of ZrSi2", "75 to 175 °C": "no growth of ZrSi2, with solid SiC favoured", "200 to 275 °C": "no growth of ZrSi2, with solid C favoured", "300 °C": "no growth of ZrSi2, with solid SiC favoured", "325 to 450 °C": "no growth of ZrSi2, with solid C favoured", "475 to 650 °C": "self-limited growth, with solid C favoured"}}, "one_simulated_cycle": {"about": "Cycle 37 of rev-vdW-DF2's simulation at 475 °C, on each nm². Only the largest amounts are given.", "doses": [{"dose": "ZrBr4", "gases_given_off_less_taken_up": {"SiBr2(g)": 0.34, "ZrBr4(g)": -0.18, "H2(g)": 0.033, "C2H2(g)": 0.014}, "left_after_its_purge": {"Si*": 14, "C2*": 6.5, "SiCH3*": 0.46, "C*": 0.12}, "change_in_solids": {"ZrSi2(s)": 0.18}}, {"dose": "SiH3CH3", "gases_given_off_less_taken_up": {"H2(g)": 1.7, "SiH3CH3(g)": -0.71, "C2H2(g)": 0.34, "SiBr2(g)": 0.0093}, "left_after_its_purge": {"Si*": 15, "C2*": 6.5, "SiCH3*": 0.49, "C*": 0.13}, "change_in_solids": {}}]}, "simulated_window_up_to_400_°C": {"rev-vdW-DF2": "none", "r²SCAN+rVV10": "none", "optB88-vdW": "none", "RPBE": "none", "agreement": "No functional has one.", "rev-vdW-DF2, if every adsorbate crowds every other": "none", "rev-vdW-DF2, if a metal atom can join or leave the film with one halogen, as at a kink": "none"}}